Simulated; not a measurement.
{"formula": "Ba2AgHfS5", "space_group": "Cmc2_1", "property": "orbital make-up of the electronic states", "method": {"name": "r²SCAN+rVV10, with Löwdin's projections of the states", "program": "our DFT code", "known_error": "In our tests on 61 crystals, our DFT code and VASP agreed within 0.05 eV on a centre and 1 point on a share nine times in ten, but another choice of orbitals often changes a share by 10 to 60% of itself, and typically moves a centre by 0.1 eV, or by 0.3 for an early metal's d and 0.7 for a metal's p."}, "notes": ["Our DFT code projects the states on free atoms' orbitals, made orthogonal by Löwdin's method, and our own script averages over energy, so counts and shares are approximate.", "A shell's centre is the mean energy of the middle 80% of its filled states, over all its element's atoms, and its marks are the means around their 10% and 90% points. Its count includes its share of the bonds, so a formally empty shell has one too.", "Energies are from the Fermi level, and states are counted down to −12 eV, or −17 for Ba 5p, Hf 5d and S 3p. A shell may have gaps between its marks, so its centre is a mean and needn't be a level. Weight in a distant band can pull a mark far out, and the centre too.", "Densities of states are of both spins, and are converged to about 5%, except beside narrow peaks and in dips. Those at the Fermi level are averaged over about 0.1 eV, so beside a steep edge they take in its tail.", "The rest of the states lies in shells that aren't named, such as most elements' outer s, or in no orbital, as between the atoms. Most metals' empty p shells aren't projected on, so their neighbours' counts and shares take in part of that weight.", "The empty d shell of Ba is projected on for the shares, and not for the counts.", "The d shell of Ba is wide enough to take in part of the neighbours' states, so its weight at the Fermi level can be too high.", "These states are calculated without spin–orbit coupling, which would split Ba 5p and Hf 5d."], "structure": {"cell": {"a": 3.905, "b": 18.152, "c": 12.642}, "sites": [["Ag", "4a", 0, 0.0391, 0], ["Ba", "4a", 0, 0.3708, 0.1383], ["Ba", "4a", 0, 0.3833, 0.7548], ["Hf", "4a", 0, 0.2896, 0.438], ["S", "4a", 0, -0.0028, 0.1782], ["S", "4a", 0, 0.1539, 0.4436], ["S", "4a", 0, 0.1986, 0.0739], ["S", "4a", 0, 0.2114, 0.8035], ["S", "4a", 0, 0.4327, 0.3966]], "relaxed_in": "r²SCAN+rVV10", "starting_structure": "a calculated one from the Alexandria database"}, "values": {"filled_shells": {"Ag 4d": {"electrons_per_atom": 9.6, "centre_eV": -3.85, "lower_mark_eV": -4.9, "upper_mark_eV": -1.6}, "Ba 5p": {"electrons_per_atom": 6.0, "centre_eV": -12.11, "lower_mark_eV": -13.1, "upper_mark_eV": -10.9}, "Hf 5d": {"electrons_per_atom": 2.5, "centre_eV": null, "lower_mark_eV": null, "upper_mark_eV": -1.6}, "S 3p": {"electrons_per_atom": 5.0, "centre_eV": -2.17, "lower_mark_eV": -4.2, "upper_mark_eV": -0.7}}, "states_at_the_fermi_level_per_eV_per_atom": 0.29, "mean_states_per_eV_per_atom_in_ranges_from_the_fermi_level": {"−1.5 to 0 eV": 0.81, "−0.3 to 0 eV": 0.33, "0 to 0.3 eV": 0.24, "0 to 1.5 eV": 0.083}, "shares_at_the_fermi_level_percent": {"S 3p": 74, "Ag 4d": 16, "Ba 5d": 4, "Hf 5d": 2, "the rest": 4}, "states_at_the_fermi_level_per_eV_per_atom_of_its_element": {"Ag 4d": 0.43, "Ba 5d": 0.05, "Hf 5d": 0.048, "S 3p": 0.39}}, "ground_state": {"method": "r²SCAN+rVV10", "program": "our DFT code", "energy_above_hull_meV_per_atom": 98, "magnetic_order": "none"}, "notes_on_the_results": {"notes": ["Part of Hf 5d lies far down, among the s bands, which pull its lower mark down to −11.7 eV, and can pull its centre too, which comes out at −3.82 eV, so neither is given as a value.", "Within 1.5 eV of the Fermi level the density of states, per eV and atom and averaged over about 0.1 eV, is highest (1.42) at −1.20 eV. It stays above half of that from −2.23 to −0.78 eV, which reaches beyond those 1.5 eV. Unaveraged, it is under 0.002, as in a gap or a very light band, from about +0.63 to +1.18 eV."]}, "run_times": {"this_property": ["Our DFT code, r²SCAN+rVV10 single point with density of states, 2 runs (18 atoms, 243 k-points, 1,734-point k-mesh for the density of states): 3.5 to 4.0 min each on 16 vCPUs (AMD EPYC).", "Of these, the runs added for the analysis of the shells (methods run: r²SCAN+rVV10) used 64 vCPU-minutes.", "Of these, the runs added for the analysis of the Fermi level (methods run: r²SCAN+rVV10) used 56 vCPU-minutes.", "A calculation may also rest on runs that weren't added for it."]}}